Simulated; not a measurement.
{"material": "ZrO2 with Y on 6.25% of the cation sites and Ta on 6.25% of the cation sites, as a (001) film at -2% biaxial strain", "series": ["Fluorite oxides with 2 Y on cation sites and 2 Ta on cation sites, in a cell of 32 formula units, as a (001) film at -2% strain: the host changes", "ZrO2 with 2 Y on cation sites and 2 Ta on cation sites, in a cell of 32 formula units, as a (001) film: the strain changes", "ZrO2 with 2 X on cation sites and 2 Ta on cation sites, in a cell of 32 formula units, as a (001) film at -2% strain: the element X changes"], "method": "Plane-wave PAW DFT in our DFT code, with static nuclei, in a neutral periodic cell of 32 formula units, Zr28Y2Ta2O64. Structures were searched with the learned potential PET-MAD, which also proposed the steps, and relaxed on r²SCAN+rVV10's forces at the k-point (¼, ¼, ¼). Values in r²SCAN, PBEsol and LDA are each relaxed again in that functional, on its own lattice, and HSE06's are single points on the r²SCAN+rVV10 structures. Energies, gaps and charges are taken on four k-points that include Γ, after a search for lower electronic states, which also tries spin in the main method, and in the others if the gap is narrow. A gap is between the last filled and the first empty level there, a defect's included. The smooth cutoff is centred at 570 eV, or 510 eV in HSE06. The film is a bulk cell with no surfaces, whose plane is held at this strain from the same composition's stress-free polar phase (positive is tensile). It can stretch and shear out of that plane. The polar phase's long axis is a, its polar and spacer layers alternate along b, and its polar axis is c. Space groups are those of the pure oxides. Each phase was tested for a plateau by relaxing its atoms further, towards 0.001 eV/Å, and then its cell if they moved, and any fall of over 0.5 meV per formula unit was kept. The cations are in one fixed quasi-random arrangement. Coordinations are Hoppe's effective ones, with their weighted bond lengths. The search for the tetragonal phase leans against forms in which Hf and Zr lose their eighth bond, and of two searches for a sevenfold phase, one that keeps it whole is preferred to one that half collapses. Each rival phase is clamped to the same plane, in the lowest of the orientations that fit it best. The polar phase has the film's named orientation, and is listed again in its own lowest one, which is the fair match for its rivals. Lattices are in the first one's axes. The orientations that are tried follow the pure phase's shape and symmetry, so with dopants or vacancies an untried one can lie lower. The other methods keep the main one's orientations, which needn't be their lowest, as the functionals differ in how far they favour a denser one. A phase that wasn't found may last in an orientation that fits less well. Two cells' levels are lined up by the mean electrostatic potential at their O atoms. There is no vibrational, surface or interface energy.", "known_errors": ["The checks against measurements give mean differences, for r²SCAN+rVV10 unless another method is named. Our marks were set beforehand. A value's is in brackets, and changes between compositions or stresses have to be within 50% of their size, with 80% going the right way.", "The polar phase's lattice constants, against measured ones of HfO2 with Ce, Y or Zr and of ZrO2: 0.6% off on 16 values (mark 1%). This met our marks.", "The HSE06 gap, against a film of Hf0.5Zr0.5O2: 6% too high on 1 value (mark 10%). This met our marks.", "The tetragonal phase's energy over the monoclinic's at 0 K, against the heats of that change in hot HfO2 and ZrO2: 28% too high on 2 values (mark 30%); the change is 98% off. This missed our marks.", "Whether the dopants with which one lab found a high remanent polarisation (Y, La, Sr, Ba, Nd, Sm and Er) favour polar over monoclinic HfO2, at 6.25%, more than those with a low one (Al, Ga, In, Mg, Co and Ni): 42 of 42 pairs go the right way. This met our marks. The order within either group wasn't tested.", "Which way HfO2's phases move with more Y, Sr, Ba, Mg or Ce, against experiment: 5 of 6 go the right way. This met our marks. The wrong one is Mg's.", "Other dopants weren't checked, nor the effects of vacancies or strain.", "VASP's r²SCAN+rVV10 differs by 6% on 23 energies (of 36 meV per formula unit on average).", "In undoped crystals, on 33 energies (of 47 meV per formula unit on average), the differences from the RPA are 6% for r²SCAN+rVV10, 33% for r²SCAN, 13% for PBEsol, 35% for LDA and 50% for HSE06.", "A doped cell's stress-free phases are searched twice, the second time harder. So a lower form may remain.", "Another quasi-random arrangement of the dopants changed 84 energies between phases by 24% on average, and 28 meV per formula unit at most."], "energy_over_the_polar_phase_meV_per_formula_unit": {"monoclinic (P2₁/c)": {"r²SCAN+rVV10": -20.1, "r²SCAN": -35.2, "PBEsol": -36.2, "LDA": -22.3, "HSE06": -42.7, "methods_agree_on_the_sign": "yes"}, "antipolar orthorhombic (Pbca)": {"r²SCAN+rVV10": -43.2, "r²SCAN": -37.5, "PBEsol": -39.1, "LDA": -43.3, "HSE06": -33.5, "methods_agree_on_the_sign": "yes"}, "tetragonal (P4₂/nmc)": {"r²SCAN+rVV10": 5.0, "r²SCAN": 9.2, "PBEsol": 5.2, "LDA": -13.5, "HSE06": 11.1, "methods_agree_on_the_sign": "no"}, "best-oriented polar": {"r²SCAN+rVV10": -23.0, "r²SCAN": -21.5, "PBEsol": -21.9, "LDA": -24.0, "HSE06": -20.5, "methods_agree_on_the_sign": "yes"}}, "lowest_of_these": {"r²SCAN+rVV10": "antipolar", "r²SCAN": "antipolar", "PBEsol": "antipolar", "LDA": "antipolar", "HSE06": "monoclinic"}, "changes": {"from": "ZrO2 with Y on 6.25% of the cation sites and Ta on 6.25% of the cation sites, as a (001) film at 0% biaxial strain", "the monoclinic (P2₁/c) phase's energy over that of the polar phase in the film's named orientation, in meV per formula unit": {"r²SCAN+rVV10": 4.6, "r²SCAN": 2.5, "PBEsol": 5.6, "LDA": 7.6, "HSE06": 4.7, "methods_agree_on_the_sign": "yes"}, "the antipolar orthorhombic (Pbca) phase's energy over that of the polar phase in the film's named orientation, in meV per formula unit": {"r²SCAN+rVV10": -29.8, "r²SCAN": -28.6, "PBEsol": -28.3, "LDA": -30.1, "HSE06": -27.2, "methods_agree_on_the_sign": "yes"}, "the tetragonal (P4₂/nmc) phase's energy over that of the polar phase in the film's named orientation, in meV per formula unit": {"r²SCAN+rVV10": -17.0, "r²SCAN": -13.1, "PBEsol": -18.8, "LDA": -28.8, "HSE06": -13.9, "methods_agree_on_the_sign": "yes"}, "the best-oriented polar phase's energy over that of the polar phase in the film's named orientation, in meV per formula unit": {"r²SCAN+rVV10": -23.0, "r²SCAN": -21.5, "PBEsol": -21.9, "LDA": -24.0, "HSE06": -20.5, "methods_agree_on_the_sign": "yes"}, "the polar phase's gap, in eV": {"r²SCAN+rVV10": 0.01, "r²SCAN": 0.0, "PBEsol": 0.0, "LDA": -0.01, "HSE06": 0.01, "methods_agree_on_the_sign": "too close to tell"}, "the polar phase's last filled and first empty levels, in eV": {"HSE06": [0.02, 0.03]}}, "phases": {"polar orthorhombic (Pca2₁)": {"search": "PET-MAD relaxed 17 starts, of which 17 kept this phase, and r²SCAN+rVV10 refined 1.", "r²SCAN+rVV10": {"a_b_c_A": [5.168, 4.967, 5.161], "angles_deg": [89.7, 89.9, 90.0], "volume_per_cation_site_A3": 33.12, "by_element": {"Y": {"coordination": 6.8, "bond_A": 2.242, "bader_charge_e": 2.24}, "Zr": {"coordination": 6.8, "bond_A": 2.131, "bader_charge_e": 2.69}, "Ta": {"coordination": 6.7, "bond_A": 2.036, "bader_charge_e": 3.04}, "O": {"coordination": 3.4, "bond_A": 2.125, "bader_charge_e": -1.34}}, "mean_anion_shifts_from_fluorite_A": {"tetragonal_along_a": 0.343, "polar_along_c": 0.302, "antipolar_along_c": 0.297}, "mean_stress_in_the_plane_GPa": -9.6, "rms_shift_from_the_pure_phase_A": 0.08}, "r²SCAN": {"a_b_c_A": [5.184, 4.978, 5.173], "angles_deg": [89.7, 89.9, 90.0]}, "PBEsol": {"a_b_c_A": [5.155, 4.957, 5.151], "angles_deg": [89.7, 89.9, 90.0]}, "LDA": {"a_b_c_A": [5.112, 4.923, 5.115], "angles_deg": [89.7, 89.9, 90.0]}, "gap_eV": {"r²SCAN+rVV10": 4.16, "r²SCAN": 4.16, "PBEsol": 3.64, "LDA": 3.64, "HSE06": 5.28}}, "monoclinic (P2₁/c)": {"search": "PET-MAD relaxed 20 starts, of which 20 kept this phase, and r²SCAN+rVV10 refined 4.", "r²SCAN+rVV10": {"a_b_c_A": [5.168, 4.967, 5.363], "angles_deg": [97.8, 90.0, 90.0], "volume_per_cation_site_A3": 34.1, "by_element": {"Y": {"coordination": 6.7, "bond_A": 2.23, "bader_charge_e": 2.23}, "Zr": {"coordination": 6.6, "bond_A": 2.123, "bader_charge_e": 2.68}, "Ta": {"coordination": 6.5, "bond_A": 2.03, "bader_charge_e": 3.03}, "O": {"coordination": 3.3, "bond_A": 2.12, "bader_charge_e": -1.33}}, "mean_stress_in_the_plane_GPa": -9.5}, "r²SCAN": {"a_b_c_A": [5.184, 4.978, 5.406], "angles_deg": [98.0, 90.0, 90.0]}, "PBEsol": {"a_b_c_A": [5.155, 4.957, 5.379], "angles_deg": [98.2, 90.0, 90.0]}, "LDA": {"a_b_c_A": [5.112, 4.923, 5.323], "angles_deg": [98.2, 89.9, 90.0]}, "gap_eV": {"r²SCAN+rVV10": 4.12, "r²SCAN": 4.08, "PBEsol": 3.52, "LDA": 3.53, "HSE06": 5.2}, "last_filled_and_first_empty_levels'_shifts_from_the_polar_phase_eV": {"HSE06": [-0.11, -0.19]}}, "antipolar orthorhombic (Pbca)": {"search": "PET-MAD relaxed 19 starts, of which 19 kept this phase, and r²SCAN+rVV10 refined 1.", "r²SCAN+rVV10": {"a_b_c_A": [5.168, 4.967, 5.267], "volume_per_cation_site_A3": 33.8, "by_element": {"Y": {"coordination": 6.8, "bond_A": 2.267, "bader_charge_e": 2.25}, "Zr": {"coordination": 6.8, "bond_A": 2.149, "bader_charge_e": 2.69}, "Ta": {"coordination": 6.7, "bond_A": 2.053, "bader_charge_e": 3.04}, "O": {"coordination": 3.4, "bond_A": 2.143, "bader_charge_e": -1.34}}, "mean_stress_in_the_plane_GPa": 0.4}, "r²SCAN": {"a_b_c_A": [5.184, 4.978, 5.277]}, "PBEsol": {"a_b_c_A": [5.155, 4.957, 5.256]}, "LDA": {"a_b_c_A": [5.112, 4.923, 5.218]}, "gap_eV": {"r²SCAN+rVV10": 4.08, "r²SCAN": 4.08, "PBEsol": 3.56, "LDA": 3.57, "HSE06": 5.2}, "last_filled_and_first_empty_levels'_shifts_from_the_polar_phase_eV": {"HSE06": [-0.14, -0.22]}}, "tetragonal (P4₂/nmc)": {"search": "PET-MAD relaxed 18 starts, of which 18 kept this phase, and r²SCAN+rVV10 refined 2.", "r²SCAN+rVV10": {"a_b_c_A": [5.168, 4.967, 5.217], "volume_per_cation_site_A3": 33.48, "by_element": {"Y": {"coordination": 7.8, "bond_A": 2.304, "bader_charge_e": 2.26}, "Zr": {"coordination": 6.7, "bond_A": 2.148, "bader_charge_e": 2.7}, "Ta": {"coordination": 4.6, "bond_A": 1.941, "bader_charge_e": 3.0}, "O": {"coordination": 3.2, "bond_A": 2.142, "bader_charge_e": -1.34}}, "mean_stress_in_the_plane_GPa": -3.2, "rms_shift_from_the_pure_phase_A": 0.12, "share_of_Hf_and_Zr_with_eight_bonds_of_those_that_vacancies_allow": 1}, "r²SCAN": {"a_b_c_A": [5.184, 4.978, 5.25], "angles_deg": [89.9, 89.9, 90.0]}, "PBEsol": {"a_b_c_A": [5.155, 4.957, 5.187]}, "LDA": {"a_b_c_A": [5.112, 4.923, 5.096]}, "gap_eV": {"r²SCAN+rVV10": 4.33, "r²SCAN": 4.36, "PBEsol": 3.81, "LDA": 3.77, "HSE06": 5.46}, "last_filled_and_first_empty_levels'_shifts_from_the_polar_phase_eV": {"HSE06": [-0.09, 0.09]}}, "best-oriented polar": {"search": "PET-MAD relaxed 18 starts, of which 18 kept this phase, and r²SCAN+rVV10 refined 2.", "r²SCAN+rVV10": {"a_b_c_A": [5.168, 4.967, 5.292], "volume_per_cation_site_A3": 33.96, "by_element": {"Y": {"coordination": 6.8, "bond_A": 2.26, "bader_charge_e": 2.25}, "Zr": {"coordination": 6.7, "bond_A": 2.145, "bader_charge_e": 2.69}, "Ta": {"coordination": 6.5, "bond_A": 2.044, "bader_charge_e": 3.03}, "O": {"coordination": 3.3, "bond_A": 2.139, "bader_charge_e": -1.34}}, "mean_stress_in_the_plane_GPa": -0.8}, "r²SCAN": {"a_b_c_A": [5.184, 4.978, 5.309]}, "PBEsol": {"a_b_c_A": [5.155, 4.957, 5.279], "angles_deg": [90.0, 89.9, 90.0]}, "LDA": {"a_b_c_A": [5.112, 4.923, 5.236], "angles_deg": [90.0, 89.9, 90.0]}, "gap_eV": {"r²SCAN+rVV10": 4.14, "r²SCAN": 4.15, "PBEsol": 3.63, "LDA": 3.63, "HSE06": 5.26}, "last_filled_and_first_empty_levels'_shifts_from_the_polar_phase_eV": {"HSE06": [-0.04, -0.06]}}, "non-polar orthorhombic (Pbcn)": {"not_found": "It wasn't found without stress, so it wasn't tried as a film."}}, "r²SCAN+rVV10_structure_of_the_polar_phase": {"cell_A": [[10.336, 0.0, 0.0], [0.0, 9.934, 0.0], [0.025, 0.05, 10.322]], "fractional_positions": {"Y": "0.0128 0.0084 0.0025; 0.5137 0.5057 0.5015", "Zr": "0.0166 0.0090 0.5000; 0.9844 0.2415 0.2518; 0.9850 0.2399 0.7489; 0.0150 0.5096 0.0001; 0.0162 0.5085 0.4994; 0.9833 0.7409 0.2517; 0.9824 0.7399 0.7492; 0.2351 0.0103 0.2487; 0.2336 0.0109 0.7502; 0.2644 0.2400 0.9977; 0.2669 0.2388 0.4971; 0.2344 0.5088 0.7514; 0.2676 0.7428 0.9971; 0.2651 0.7418 0.5013; 0.5160 0.0098 0.0016; 0.5154 0.0080 0.4987; 0.4856 0.2414 0.2521; 0.4840 0.2384 0.7505; 0.5161 0.5086 0.9996; 0.4851 0.7400 0.2494; 0.7351 0.0109 0.2501; 0.7365 0.0093 0.7528; 0.7662 0.2428 0.0018; 0.7667 0.2401 0.5010; 0.7339 0.5117 0.2494; 0.7339 0.5090 0.7499; 0.7673 0.7411 0.9978; 0.7652 0.7400 0.4993", "Ta": "0.2330 0.5118 0.2485; 0.4837 0.7402 0.7491", "O": "0.1339 0.1542 0.1300; 0.1206 0.1456 0.3759; 0.1310 0.1461 0.6240; 0.1258 0.1534 0.8705; 0.0690 0.4201 0.1912; 0.1898 0.4145 0.4226; 0.0675 0.4118 0.6812; 0.1875 0.4160 0.9357; 0.1379 0.6444 0.1290; 0.1198 0.6445 0.3735; 0.1328 0.6444 0.6246; 0.1185 0.6460 0.8760; 0.0697 0.9101 0.1951; 0.1881 0.9120 0.4361; 0.0687 0.9091 0.6805; 0.1919 0.9093 0.9274; 0.3814 0.1115 0.1253; 0.3698 0.0952 0.3747; 0.3811 0.1020 0.6250; 0.3703 0.1024 0.8760; 0.3123 0.3503 0.1889; 0.4341 0.3240 0.4292; 0.3180 0.3420 0.6768; 0.4334 0.3390 0.9332; 0.3774 0.5989 0.1277; 0.3586 0.6051 0.3680; 0.3824 0.6131 0.6345; 0.3721 0.6074 0.8738; 0.3212 0.8430 0.1734; 0.4376 0.8328 0.4349; 0.3219 0.8372 0.6882; 0.4420 0.8356 0.9235; 0.6313 0.1474 0.1259; 0.6191 0.1445 0.3751; 0.6312 0.1412 0.6265; 0.6169 0.1478 0.8775; 0.5650 0.4121 0.1817; 0.6921 0.4071 0.4258; 0.5688 0.4093 0.6950; 0.6868 0.4171 0.9373; 0.6287 0.6476 0.1224; 0.6238 0.6522 0.3712; 0.6279 0.6551 0.6325; 0.6150 0.6517 0.8714; 0.5655 0.9131 0.1847; 0.6862 0.9139 0.4369; 0.5620 0.9044 0.6906; 0.6871 0.9160 0.9372; 0.8766 0.1109 0.1320; 0.8700 0.1041 0.3769; 0.8832 0.1019 0.6263; 0.8635 0.1116 0.8720; 0.8209 0.3455 0.1804; 0.9409 0.3349 0.4365; 0.8165 0.3389 0.6813; 0.9394 0.3376 0.9349; 0.8830 0.6074 0.1242; 0.8706 0.6019 0.3751; 0.8799 0.6031 0.6236; 0.8680 0.5978 0.8746; 0.8175 0.8412 0.1790; 0.9353 0.8364 0.4332; 0.8148 0.8395 0.6809; 0.9310 0.8297 0.9231"}}, "run_times": ["one phase's search with PET-MAD, and its r²SCAN+rVV10 relaxations in our DFT code, 10 runs (96 atoms): 150 to 402 s each on 8 vCPUs (AMD EPYC).", "tighter r²SCAN+rVV10 relaxations of the phases in our DFT code, 6 runs (96 atoms): 68 to 133 s each on 8 vCPUs (AMD EPYC, Intel Xeon).", "one phase's r²SCAN+rVV10 relaxations in our DFT code as a clamped film, with starts and steps from PET-MAD, 5 runs (96 atoms): 157 to 394 s each on 8 vCPUs (AMD EPYC, Intel Xeon).", "r²SCAN+rVV10 single points in our DFT code, with a search for lower electronic states and Bader charges (96 atoms): 2,165 s on 8 vCPUs (Intel Xeon).", "the phases, bands and saddle relaxed again in r²SCAN, in our DFT code, with steps from PET-MAD (96 atoms): 2,155 s on 8 vCPUs (Intel Xeon).", "tighter r²SCAN relaxations of the phases in our DFT code (96 atoms): 426 s on 8 vCPUs (Intel Xeon).", "r²SCAN single points in our DFT code, with a search for lower electronic states (96 atoms): 1,991 s on 8 vCPUs (Intel Xeon).", "the phases, bands and saddle relaxed again in PBEsol, in our DFT code, with steps from PET-MAD (96 atoms): 3,834 s on 8 vCPUs (Intel Xeon).", "tighter PBEsol relaxations of the phases in our DFT code (96 atoms): 285 s on 8 vCPUs (Intel Xeon).", "PBEsol single points in our DFT code, with a search for lower electronic states (96 atoms): 699 s on 8 vCPUs (Intel Xeon).", "the phases, bands and saddle relaxed again in LDA, in our DFT code, with steps from PET-MAD (96 atoms): 1,293 s on 8 vCPUs (Intel Xeon).", "tighter LDA relaxations of the phases in our DFT code (96 atoms): 180 s on 8 vCPUs (Intel Xeon).", "LDA single points in our DFT code, with a search for lower electronic states (96 atoms): 274 s on 8 vCPUs (Intel Xeon).", "HSE06 single points in our DFT code, with a search for lower electronic states (96 atoms): 4,608 s on 16 vCPUs (Intel Xeon)."]}